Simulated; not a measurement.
{"formula": "Zn2PdO4", "space_group": "P4_122", "property": "band gap under pressure", "method": {"name": "r²SCAN, from cells of slightly less and more volume with the shape and atoms relaxed, at 0 K", "program": "dft", "known_error": "In our tests of r²SCAN on nine mostly stiff crystals without moments, the gap's dE/d ln V was on average 1.0 eV from the measured one and its dE/dP 7 meV per GPa, though a soft crystal's error per GPa can be many times that."}, "notes": ["The remaining notes are on the crystal's structure and ground state.", "The gap of an oxide of Zn, Cd, In or tetravalent Sn in r²SCAN is often half the real one."], "caution": "Some of these results are doubtful; see the notes after them.", "values": {"gap_slope_with_pressure_meV_per_GPa": 5.3, "gap_slope_with_log_volume_eV": -0.94, "least_direct_gap_slope_with_log_volume_eV": -1.26, "hydrostatic_bulk_modulus_GPa": 177}, "structure": {"cell": {"a": 6.024, "c": 8.437}, "sites": [["Zn", "4a", 0, 0.2352, 0], ["Zn", "4c", 0.2516, 0.2516, 0.375], ["Pd", "4b", 0.5, 0.2481, 0], ["O", "8d", 0.0186, 0.2616, 0.7541], ["O", "8d", 0.2563, 0.4802, 0.9874]], "relaxed_in": "r²SCAN", "starting_structure": "a calculated one from the Alexandria database"}, "ground_state": {"method": "r²SCAN", "program": "dft", "energy_above_hull_meV_per_atom": 0, "band_gap_eV": 1.6, "magnetic_order": "none"}, "notes_on_the_results": {"notes": ["With 2% less and more volume (steps of 0.02 in ln V), and the shape and atoms relaxed, the pressure changes by +3.71 and −3.39 GPa, which is a bulk modulus of 177 GPa. Each 1% of volume changes a by 0.33% and c by 0.35%.", "The r²SCAN gap changes by +18 meV when squeezed and by −19 meV when stretched, so dE/d ln V is −0.94 eV and dE/dP is 5.3 meV per GPa.", "The least direct gap changes by +25 meV when squeezed and by −25 meV when stretched, so its dE/d ln V is −1.26 eV and its dE/dP is 7.1 meV per GPa.", "A slope of under 1 eV in the volume is within the method's error, so even its sign is unsure."]}, "run_times": {"this_property": ["r²SCAN relaxation in a fixed cell, 5 runs (28 atoms, 150 k-points): from 11 s to 45 s (both of those: 2 steps) on 16 vCPUs (AMD EPYC), summing to 1.8 min.", "r²SCAN single point with band energies, 3 runs (28 atoms, 36 k-points, bands at 17 k-points): 31 s each on 4 vCPUs (Intel Xeon), summing to 93 s.", "Together these used 35 vCPU-minutes."]}}